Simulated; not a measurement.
{"material": "amorphous SiO₂/largely crystalline HfO₂ with an oxide layer of 50% Bi and 50% Ge", "family": "dipole layers between amorphous silica and largely crystalline hafnia", "design": {"dopant": "Ge", "codopant": "Bi", "share": 50}, "added_cations_1e14_per_cm2": {"Bi": 3.63, "Ge": 3.63}, "method": "Learned potentials made this structure. NEP89 quenched the two films, and PET-MAD relaxed them, and then, with every mass set to 25 u, melted the middle of the stack at 5000 K, held it at 3200 K for 4.5 ps, cooled it to 1400 K in 9 ps and then to 100 K, and relaxed it. r²SCAN at 500 eV (PAW, Γ point, dipole correction) then relaxed it for up to 12 steps, towards 0.12 eV/Å. Atoms tagged 0 stayed where the potentials put them, and those tagged 2 moved as one body. The undoped stacks' and crystalline oxides' values were calculated beforehand in the DFT code, with the same PAW files. A threshold shift is the vacuum step of a blank, which is the same stack with a layer of HfO₂, less this stack's.", "check_against_measurements": "This method missed its check: for six elements, differences between mean shifts were 0.32 V off, where 0.25 was allowed and predicting no change gives 0.44. That supports a large change's direction, and not its size. The other quantities are unchecked. No measured shift was compared for Bi. No measured shift was compared for Ge.", "limits": "There is no silicon channel, gate metal or fixed charge, and the layer was put at the interface by hand. The potentials have no explicit long-range electrostatics. PET-MAD's energies favour large dipoles more than r²SCAN's do, so it probably exaggerates differences between layers. The slab's free faces can set its gap. The melt's height is fixed by an assumed volume for each oxide, which the added thickness mostly repeats.", "note": "This is one small glass. Its step scatters from glass to glass by 0.6 to 1.2 V, depending on the layer, so only the mean of many is a prediction. A state's shares are as the DFT code divides it among the atoms, and another division would give other shares.", "zero_of_the_shifts": "The blank only adds HfO₂ to HfO₂, which should shift nothing, yet its vacuum step lies 0.26 ± 0.05 V from that of the stack with no layer, for an unknown cause. So the zero of these shifts is unsure by about that much, and those from the blank were mostly more negative than the measured ones.", "threshold_shift_of_all_cells_V": {"mean": -0.493, "standard_error": 0.067, "cells": 128, "mean_from_the_stack_with_no_layer": -0.228}, "r2SCAN": {"vacuum_step_hafnia_less_silica_eV": -1.363, "slab_gap_eV": 3.619, "highest_filled_state_shares": {"O": 0.95, "Si": 0.0, "Hf": 0.04, "Ge": 0.0, "Bi": 0.0}, "lowest_empty_state_shares": {"O": 0.43, "Si": 0.01, "Hf": 0.05, "Ge": 0.03, "Bi": 0.47}, "threshold_shift_V": -0.26, "largest_force_left_eV_per_angstrom": 0.041, "dopants": {"Bi": {"effective_coordination_number": 3.11, "oxygen_bond_angstrom": 2.152, "share_of_its_oxygens_on_Si": 0.54, "share_of_its_oxygens_on_Hf": 0.54}, "Ge": {"effective_coordination_number": 4.1, "oxygen_bond_angstrom": 1.772, "share_of_its_oxygens_on_Si": 0.12, "share_of_its_oxygens_on_Hf": 0.88}}, "Si_O_Si_bridges": 41, "oxygens_on_one_Si": 14, "O_O_bonds": 0}, "structure_from_the_learned_potentials": {"cell_angstrom": [10.5, 10.5, 29.0], "elements": "O Si O Si O O O Si Si Si Si O O O O O O O Si O O O O O O O O Si Si O O O Si Si Si Si O O O O O Si O Si Si O O Si O O O Si Si Si O O Si O O O O O O O O O O Si Si O O Si O O O O Hf O Hf O Hf O O O O O O O Hf O O O O Hf O Hf Hf Hf Hf Hf O O O O O O O O Hf Hf O O O O O O O O Hf Hf O O Hf O Hf O O Hf O Hf O Hf O O Hf O Hf O Hf Hf O Hf O O O O Ge O O Bi Bi O O Ge Bi O O O O O O O O Bi Ge Ge", "tags": "1110001101110111100011001101110100101100111100011110000000010000010000011221121111111212211212212211222212111121112221121222222221121121221211221111111111111111111111", "positions_angstrom": [[10.224, 6.641, 11.712], [3.06, 9.737, 16.049], [6.886, 2.568, 9.779], [8.991, 2.382, 6.17], [5.299, 9.043, 7.07], [9.316, 6.219, 5.084], [2.902, 9.134, 17.58], [8.113, 10.379, 11.18], [4.609, 7.704, 7.652], [2.066, 3.58, 10.945], [5.36, 9.721, 12.227], [1.976, 10.277, 10.191], [9.418, 9.768, 7.432], [8.122, 1.102, 12.278], [8.604, 4.524, 11.96], [3.127, 3.999, 12.078], [4.372, 5.096, 9.332], [3.86, 3.095, 7.958], [1.38, 1.75, 6.529], [6.755, 5.609, 5.077], [2.67, 2.131, 10.421], [4.894, 7.588, 9.253], [10.026, 8.776, 5.083], [5.055, 3.831, 5.818], [5.197, 6.152, 11.524], [8.591, 0.559, 9.778], [8.08, 2.36, 7.524], [5.414, 6.171, 9.92], [10.36, 8.217, 11.255], [3.731, 8.497, 15.187], [10.437, 7.407, 7.282], [6.572, 9.811, 11.13], [5.292, 5.45, 5.75], [2.692, 6.386, 6.101], [2.632, 0.939, 9.272], [8.342, 5.941, 8.71], [6.934, 5.698, 9.553], [9.556, 5.336, 9.589], [0.071, 2.704, 6.443], [8.96, 0.892, 5.466], [1.949, 4.385, 9.54], [2.368, 9.839, 11.711], [0.56, 3.976, 11.479], [1.977, 7.805, 17.935], [9.948, 10.167, 5.934], [8.339, 5.241, 7.269], [8.464, 3.611, 5.251], [7.579, 1.486, 8.823], [9.092, 9.165, 11.7], [1.228, 8.684, 12.017], [5.286, 0.701, 12.941], [4.161, 2.634, 6.436], [5.199, 0.071, 7.584], [8.218, 5.172, 5.65], [0.951, 0.298, 5.931], [2.693, 2.35, 5.764], [10.4, 7.28, 5.651], [2.547, 5.174, 7.194], [3.906, 0.121, 8.563], [10.44, 8.437, 9.654], [8.208, 7.57, 8.551], [5.4, 6.366, 7.117], [3.919, 6.022, 5.067], [6.625, 0.3, 8.292], [1.715, 1.569, 8.093], [1.5, 10.014, 15.664], [4.995, 1.237, 6.458], [9.597, 8.398, 8.282], [3.162, 4.442, 8.522], [3.12, 7.67, 6.995], [1.366, 6.71, 5.25], [9.882, 5.091, 11.181], [2.628, 6.288, 13.679], [1.857, 9.699, 23.929], [1.858, 6.201, 23.933], [0.589, 4.9, 15.411], [5.449, 4.482, 19.111], [1.856, 2.698, 23.929], [4.272, 5.348, 13.065], [10.335, 6.19, 20.191], [4.696, 1.051, 19.69], [3.903, 4.224, 15.576], [5.562, 2.747, 20.208], [5.422, 6.211, 20.229], [2.638, 7.265, 19.292], [4.262, 4.451, 21.919], [6.939, 2.231, 15.357], [9.512, 4.457, 21.918], [3.008, 7.95, 23.504], [8.506, 0.216, 16.812], [9.782, 0.874, 14.474], [9.516, 7.949, 21.92], [5.153, 9.723, 20.336], [3.004, 0.949, 23.502], [6.783, 0.952, 22.116], [9.698, 4.336, 19.67], [0.422, 9.699, 22.4], [5.673, 6.201, 22.404], [4.437, 7.862, 19.793], [6.025, 4.342, 15.552], [9.509, 0.956, 21.917], [1.537, 4.451, 22.115], [9.548, 9.703, 23.868], [9.546, 2.703, 23.869], [7.678, 4.994, 19.455], [9.55, 6.201, 23.875], [5.436, 6.283, 14.658], [9.34, 5.25, 17.597], [9.75, 8.108, 19.703], [7.517, 1.985, 17.339], [6.787, 4.452, 22.113], [0.421, 8.147, 18.091], [8.024, 4.902, 15.289], [5.876, 8.645, 13.321], [4.258, 0.95, 21.919], [7.109, 6.2, 23.932], [4.299, 9.702, 23.877], [0.261, 9.721, 20.343], [7.034, 9.31, 17.802], [8.254, 0.951, 23.501], [0.302, 2.585, 20.286], [4.299, 6.198, 23.872], [8.258, 7.95, 23.503], [1.542, 7.95, 22.113], [3.005, 4.448, 23.503], [7.106, 2.703, 23.93], [6.789, 7.949, 22.115], [5.669, 2.702, 22.403], [7.108, 9.699, 23.93], [0.168, 0.967, 16.173], [2.913, 1.624, 19.181], [5.67, 9.7, 22.404], [6.133, 0.657, 18.198], [3.965, 0.531, 15.757], [0.419, 2.701, 22.4], [6.198, 5.768, 17.296], [8.256, 4.451, 23.503], [1.533, 0.95, 22.112], [9.495, 0.826, 19.859], [0.421, 6.202, 22.403], [8.209, 7.619, 18.318], [2.429, 4.468, 16.812], [4.264, 7.956, 21.922], [4.296, 2.7, 23.871], [8.314, 9.753, 19.483], [5.554, 3.895, 13.61], [1.42, 2.318, 18.615], [0.936, 4.042, 18.455], [3.666, 4.52, 18.344], [7.088, 3.08, 11.821], [3.684, 1.674, 13.936], [1.718, 2.419, 16.71], [9.424, 2.732, 16.5], [5.427, 8.014, 14.898], [7.764, 0.404, 14.439], [5.469, 8.261, 18.206], [0.299, 0.951, 18.286], [2.116, 6.635, 16.74], [6.078, 3.36, 17.466], [8.504, 2.452, 19.098], [6.672, 8.761, 15.872], [2.307, 0.458, 12.867], [3.908, 9.272, 11.662], [1.144, 7.002, 14.745], [7.753, 5.982, 17.989], [9.508, 4.396, 16.0]]}, "structure_after_r2SCAN": {"cell_angstrom": [10.5, 10.5, 29.0], "elements": "O Si O Si O O O Si Si Si Si O O O O O O O Si O O O O O O O O Si Si O O O Si Si Si Si O O O O O Si O Si Si O O Si O O O Si Si Si O O Si O O O O O O O O O O Si Si O O Si O O O O Hf O Hf O Hf O O O O O O O Hf O O O O Hf O Hf Hf Hf Hf Hf O O O O O O O O Hf Hf O O O O O O O O Hf Hf O O Hf O Hf O O Hf O Hf O Hf O O Hf O Hf O Hf Hf O Hf O O O O Ge O O Bi Bi O O Ge Bi O O O O O O O O Bi Ge Ge", "tags": "1110001101110111100011001101110100101100111100011110000000010000010000011221121111111212211212212211222212111121112221121222222221121121221211221111111111111111111111", "positions_angstrom": [[10.157, 6.689, 11.725], [2.992, 9.745, 15.98], [6.838, 2.574, 9.748], [8.991, 2.382, 6.17], [5.299, 9.043, 7.07], [9.316, 6.219, 5.084], [2.85, 9.146, 17.509], [8.104, 10.457, 11.184], [4.609, 7.704, 7.652], [2.056, 3.597, 10.94], [5.345, 9.759, 12.214], [1.952, 10.296, 10.186], [9.418, 9.768, 7.432], [8.071, 1.209, 12.254], [8.594, 4.529, 11.959], [3.131, 4.005, 12.067], [4.372, 5.09, 9.333], [3.86, 3.095, 7.958], [1.38, 1.75, 6.529], [6.755, 5.609, 5.077], [2.668, 2.146, 10.417], [4.892, 7.582, 9.252], [10.026, 8.776, 5.083], [5.055, 3.831, 5.818], [5.215, 6.134, 11.52], [8.592, 0.612, 9.776], [8.08, 2.36, 7.524], [5.416, 6.166, 9.912], [10.335, 8.262, 11.265], [3.669, 8.505, 15.122], [10.437, 7.407, 7.282], [6.577, 9.856, 11.138], [5.292, 5.45, 5.75], [2.692, 6.386, 6.101], [2.632, 0.947, 9.272], [8.342, 5.941, 8.71], [6.934, 5.688, 9.551], [9.556, 5.35, 9.595], [0.071, 2.704, 6.443], [8.96, 0.892, 5.466], [1.943, 4.392, 9.532], [2.351, 9.86, 11.704], [0.566, 4.038, 11.493], [1.969, 7.811, 17.91], [9.948, 10.167, 5.934], [8.339, 5.241, 7.269], [8.464, 3.611, 5.251], [7.564, 1.5, 8.813], [9.106, 9.264, 11.714], [1.225, 8.691, 12.01], [5.26, 0.737, 12.924], [4.161, 2.634, 6.436], [5.199, 0.071, 7.584], [8.218, 5.172, 5.65], [0.951, 0.298, 5.931], [2.693, 2.35, 5.764], [10.4, 7.28, 5.651], [2.547, 5.174, 7.194], [3.906, 0.121, 8.563], [10.421, 8.454, 9.662], [8.208, 7.57, 8.551], [5.4, 6.366, 7.117], [3.919, 6.022, 5.067], [6.625, 0.3, 8.292], [1.715, 1.569, 8.093], [1.426, 10.0, 15.599], [4.995, 1.237, 6.458], [9.597, 8.398, 8.282], [3.162, 4.442, 8.522], [3.12, 7.67, 6.995], [1.366, 6.71, 5.25], [9.865, 5.126, 11.192], [2.593, 6.251, 13.675], [1.855, 9.639, 23.932], [1.856, 6.141, 23.936], [0.554, 4.906, 15.439], [5.405, 4.424, 19.152], [1.853, 2.638, 23.933], [4.262, 5.357, 13.057], [10.327, 6.141, 20.193], [4.669, 0.99, 19.693], [3.888, 4.192, 15.623], [5.531, 2.677, 20.218], [5.417, 6.168, 20.231], [2.632, 7.31, 19.28], [4.26, 4.391, 21.923], [6.9, 2.25, 15.379], [9.51, 4.397, 21.922], [3.006, 7.89, 23.508], [8.465, 0.204, 16.776], [9.739, 0.974, 14.451], [9.513, 7.889, 21.923], [5.172, 9.671, 20.341], [3.002, 0.889, 23.505], [6.781, 0.892, 22.119], [9.682, 4.29, 19.673], [0.42, 9.639, 22.403], [5.671, 6.141, 22.407], [4.449, 7.822, 19.797], [5.997, 4.324, 15.577], [9.507, 0.896, 21.92], [1.535, 4.391, 22.118], [9.546, 9.643, 23.871], [9.544, 2.644, 23.872], [7.656, 4.943, 19.482], [9.548, 6.141, 23.878], [5.389, 6.294, 14.661], [9.299, 5.224, 17.62], [9.743, 8.054, 19.687], [7.492, 1.964, 17.372], [6.785, 4.392, 22.117], [0.4, 8.107, 18.067], [7.99, 4.908, 15.306], [5.834, 8.661, 13.298], [4.256, 0.89, 21.922], [7.107, 6.14, 23.936], [4.297, 9.642, 23.88], [0.256, 9.658, 20.34], [7.016, 9.283, 17.79], [8.252, 0.891, 23.504], [0.306, 2.532, 20.286], [4.297, 6.138, 23.876], [8.256, 7.89, 23.507], [1.54, 7.89, 22.117], [3.003, 4.388, 23.507], [7.104, 2.643, 23.934], [6.787, 7.889, 22.118], [5.667, 2.642, 22.406], [7.106, 9.64, 23.933], [0.124, 0.975, 16.152], [2.901, 1.588, 19.152], [5.668, 9.64, 22.408], [6.117, 0.622, 18.21], [3.906, 0.534, 15.71], [0.417, 2.641, 22.404], [6.147, 5.744, 17.325], [8.254, 4.391, 23.506], [1.531, 0.89, 22.116], [9.502, 0.769, 19.865], [0.419, 6.142, 22.407], [8.174, 7.578, 18.325], [2.406, 4.455, 16.833], [4.262, 7.896, 21.926], [4.294, 2.64, 23.875], [8.318, 9.718, 19.462], [5.516, 3.898, 13.629], [1.399, 2.278, 18.596], [0.913, 4.005, 18.458], [3.629, 4.493, 18.38], [7.018, 3.158, 11.763], [3.651, 1.708, 13.916], [1.682, 2.406, 16.686], [9.391, 2.734, 16.533], [5.376, 8.03, 14.873], [7.724, 0.478, 14.417], [5.441, 8.243, 18.196], [0.277, 0.912, 18.27], [2.119, 6.623, 16.735], [6.068, 3.344, 17.5], [8.487, 2.396, 19.122], [6.607, 8.777, 15.856], [2.284, 0.469, 12.865], [3.898, 9.313, 11.633], [1.125, 6.989, 14.753], [7.704, 5.938, 18.022], [9.471, 4.396, 16.02]]}, "run_times": ["melt and quench of 2 cells with the learned potential PET-MAD, 64 runs (166 atoms): 2,166 to 7,622 s each on 4 vCPUs (AMD EPYC, Intel Xeon).", "r²SCAN relaxation, 128 runs (166 atoms): 136 to 1,329 s each on 16 vCPUs (AMD EPYC, Intel Xeon).", "HSE06 single point, 4 runs (166 atoms): 404 to 640 s each on 16 vCPUs (AMD EPYC, Intel Xeon)."]}